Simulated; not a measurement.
{"formula": "Ba4Te2SeS", "space_group": "P2/m", "property": "band gap", "method": {"name": "HSE06, without phonons or spin–orbit coupling, but for the values that name the coupling", "program": "dft", "known_error": "In our tests on 150 semiconductors to which it gave 1 to 4 eV, HSE06 missed the measured gap by 0.3 eV on average, and was up to about 1 eV too narrow in ionic ones."}, "notes": ["The change that spin–orbit coupling makes to the gap is from HSE06 made self-consistent with it.", "In our tests on 16 gaps under 4 eV, HSE06 with the coupling was 0.2 eV narrower than measured on average, and it can be 1 eV narrower in an ionic crystal.", "Coordinates of k are in the reciprocal axes of the conventional cell."], "values": {"band_gap_eV": 2.35, "gap_type": "direct", "valence_top_at": "Γ", "conduction_bottom_at": "Γ", "least_direct_gap_eV": 2.35, "band_gap_with_spin_orbit_eV": 2.1, "least_direct_gap_with_spin_orbit_eV": 2.1}, "structure": {"cell": {"a": 8.259, "b": 4.767, "c": 8.297, "beta": 109.37}, "sites": [["Ba", "2m", 0.2479, 0, 0.7322], ["Ba", "2n", 0.2603, 0.5, 0.27], ["Te", "1a", 0, 0, 0], ["Te", "1e", 0.5, 0.5, 0], ["Se", "1f", 0, 0.5, 0.5], ["S", "1g", 0.5, 0, 0.5]], "relaxed_in": "r²SCAN+rVV10", "starting_structure": "a calculated one from the Alexandria database"}, "ground_state": {"method": "r²SCAN+rVV10", "program": "dft", "energy_above_hull_meV_per_atom": 24, "band_gap_eV": 1.91, "band_gap_with_spin_orbit_eV": 1.68, "magnetic_order": "none"}, "notes_on_the_results": {"notes": ["The conduction bands are as low at the zone-boundary point k = (0.5, 0.5, −0.5), to within 0.01 eV."]}, "run_times": {"this_property": ["HSE06 single point with band energies (8 atoms, 45 k-points, bands at 5 k-points): 20 s on 16 vCPUs (AMD EPYC).", "HSE06 single point (8 atoms, 12 k-points): 8 s on 16 vCPUs (AMD EPYC).", "HSE06+SOC single point (8 atoms, 12 k-points): 33 s on 16 vCPUs (AMD EPYC).", "Together these used 16 vCPU-minutes."]}}